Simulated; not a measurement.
{"material": "amorphous Ga₂Si₂O₇ on Si", "family": "amorphous insulators on silicon, germanium and other cubic channels", "design": {"channel": "Si", "host": "Ga", "guest": "Si", "share": 0.5, "nitrogen": 0}, "what": "band alignment of amorphous Ga₂Si₂O₇ and Si(001), as the mean of 10 stacks", "method": "A stack is periodic, with two abrupt interfaces on Si(001), and has no native oxide, interlayer, hydrogen or fixed charge. The insulator has just enough extra anions to take the electrons of the faces' cut bonds. The insulator was melted and quenched between the faces by the learned potential PET-MAD, with every mass set to 25 u, under restraints that keep the channel whole, its back bonds free of anions, the anions apart and the film unpolarised. Then r²SCAN relaxed it for up to about eight steps at one k-point, with the channel's inner planes held, and lined up the two sides by the potentials at their atoms. The insulator's edges are medians over 6 cells of the glass alone, which PET-MAD quenched and r²SCAN relaxed. They are from PBE0 with 1/ε∞ of exact exchange, in one snapshot of PET-MAD's zero-point and 300 K vibrations. The channel's edges are HSE06's at r²SCAN's lattice, with the valence edge raised as spin–orbit coupling raises r²SCAN's. The code is our DFT code, but for the channel's lattice and spin–orbit shift and the glass's ε∞, which are VASP's. The optical permittivity is from r²SCAN in VASP.", "check_against_measurements": {"summary": "This method failed its check, against internal photoemission from one group on 12 channels and photoemission from seven groups on silicon. Between channels, a change in the insulator's conduction edge over the channel's valence edge was 0.68 eV off (root mean square), where 0.5 was allowed and predicting no change gives 0.70. A change of insulator was 0.69 eV off for electrons, against 0.64, and 0.87 for holes, against 0.92. Without silica, both were about twice as far off as predicting no change. Against internal photoemission, the conduction edges of insulators other than silica lay 0.5 eV too low on silicon, on average, and 0.5 eV too high on germanium. Barriers for holes were 0.7 eV too high on average, and Al₂O₃'s and HfO₂'s on silicon 0.9 to 2.3 eV too high. Nine of the alloy channels weren't compared, SiGe among them. The channel's gap, which the barrier for electrons subtracts, is unchecked, as are the density, the permittivity and the bonds.", "properties": {}}, "caveats": ["The potential feels no long-range field, and it sets where the ions near the interface end up, and so the interface's dipole. Melting eight pairs again in r²SCAN moved their mean barriers by up to 0.7 eV, and the standard errors leave that out.", "A stack has a gap if r²SCAN gives it over 0.3 eV at its one k-point. The others are averaged in, and the mean is unsound if they are the majority.", "By our own rule, a cell is partly crystallised if its cations' strongest Bragg peak is over half a perfect crystal's. Glassy ones have 0.15 to 0.4 of it, and some lie between.", "The hybrid's gaps of these glasses can miss those of real films by about 2 eV either way. Silica's is 9.9 eV against a measured 8.9 (Afanas'ev and Stesmans, 2000)."], "against_photoemission": "This very pair wasn't compared. In the check's Si₀.₆Hf₀.₄O₂ on Si, the insulator's conduction edge over the channel's valence edge is 0.28 eV above one group's measured value, and the barrier for holes is 1.22 eV above one group's measured value. In the check's SiO₂ on Si, the insulator's conduction edge over the channel's valence edge is 0.11 eV below the median of 3 series of measurements (whose values span 0.2 eV), and the barrier for holes is 1.13 eV above the median of 5 series of measurements (whose values span 0.5 eV). This design may miss by another amount.", "percent_of_stacks_with_a_gap": 40.0, "channel_gap_ev": 1.117, "values": {"electron_barrier_ev": null, "hole_barrier_ev": null, "insulator_gap_ev": 6.837, "density_g_cm3": 3.171, "optical_permittivity": 2.478}, "standard_errors_of_sampling": {"electron_barrier_ev": 0.249, "hole_barrier_ev": 0.261, "insulator_gap_ev": 0.09, "density_g_cm3": 0.042, "optical_permittivity": 0.021}, "standard_deviation_between_stacks_ev": 0.746, "with_the_glass_edges_from": {"r2scan": {"electron_barrier_ev": null, "hole_barrier_ev": null}, "hse06": {"electron_barrier_ev": null, "hole_barrier_ev": null}, "dielectric_dependent_pbe0_at_rest": {"electron_barrier_ev": null, "hole_barrier_ev": null}}, "partly_crystallised_but_counted_with_the_rest": {"stacks": "0 of 10", "cells_of_the_glass": "0 of 6"}, "definitions": "The barrier for holes is the channel's valence edge less the insulator's, and that for electrons is the insulator's conduction edge less the channel's. By our own rule, the glass's valence edge passes over one filled level for every 20 anions, which in oxides usually puts it 0.2 to 0.7 eV under the highest, and with nitrogen can put it further. Its conduction edge passes over up to as many empty levels that are spread over fewer than ten atoms.", "notes_on_the_results": {"why_null": "Most of this design's stacks have no gap, so charge can cross their interfaces and pin the line-up. The mean barriers are left null, as are those of each stack with no gap."}, "run_times": ["r²SCAN and HSE06 on the channel's crystal in our DFT code (8 atoms): 26 s on 16 vCPUs (Intel Xeon).", "melt, quench and vibrations of the glass with PET-MAD, 6 runs (121 atoms): 2,472 to 2,570 s each on 4 vCPUs (AMD EPYC).", "r²SCAN relaxation of the glass in our DFT code, 6 runs (121 atoms): 271 to 536 s each on 16 vCPUs (AMD EPYC, Intel Xeon).", "levels of the glass in our DFT code, once with HSE06 and twice with dielectric-dependent PBE0, 6 runs (121 atoms): 306 to 722 s each on 16 vCPUs (AMD EPYC).", "melt and quench of the insulator on the channel with PET-MAD, 10 runs (236 atoms): 532 to 1,524 s each on 16 vCPUs (AMD EPYC, Intel Xeon).", "r²SCAN relaxation of the stack in our DFT code, 10 runs (236 atoms): 128 to 621 s each on 16 vCPUs (AMD EPYC, Intel Xeon)."]}